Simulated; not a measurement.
{"formula": "CaCu2SiSe4", "space_group": "I-42m", "property": "infrared spectrum", "method": {"name": "r²SCAN, from the harmonic vibrations at Γ and the Born charges", "program": "dft", "known_error": "In our tests of r²SCAN on 200 measured infrared and Raman lines of 41 crystals, half of the frequencies were within 1.6% and nine in ten within 7%, soft ones worst, but no intensity was compared with a measurement."}, "notes": ["By symmetry, the optical modes are 2A1 + 2B1, seen in Raman spectra alone; 4B2 + 6E, seen in both Raman and infrared spectra; and A2, seen in neither.", "Only a few kinds of bond are examined in naming a mode's motion, so it may also stretch others.", "The lines are at their harmonic, transverse frequencies. Stability away from Γ wasn't calculated. Intensities are areas, averaged over directions and for a mole of the formula as it's written. A relative one has the largest as 100, and is null where symmetry forbids the line. Brackets give the direction of the field that is absorbed. Only the main shares of the kinetic energy are given.", "The remaining notes are on the crystal's structure and ground state.", "r²SCAN puts Cu's and Ag's filled d levels too high, so such a compound's gap is typically 0.6 to 1.1 eV too narrow, and can close."], "caution": "Some of these results are doubtful; see the notes after them.", "structure": {"cell": {"a": 6.155, "c": 9.747}, "sites": [["Ca", "2a", 0, 0, 0], ["Cu", "4d", 0, 0.5, 0.25], ["Si", "2b", 0, 0, 0.5], ["Se", "8i", 0.2103, 0.2103, 0.3605]], "relaxed_in": "r²SCAN", "starting_structure": "a calculated one from the Alexandria database"}, "values": {"infrared_active_lines": 10, "strongest_line_cm-1": 403, "its_intensity_km_per_mol": 568, "total_intensity_km_per_mol": 1818, "highest_polar_longitudinal_frequency_cm-1": 435, "lines": [{"frequency_cm-1": 39, "symmetry": "E (⊥ c)", "relative_intensity": 0, "raman_active": true, "kinetic_energy": "Se 59%, Cu 25%, Ca 16%"}, {"frequency_cm-1": 61, "symmetry": "B1", "relative_intensity": null, "raman_active": true, "kinetic_energy": "Cu 91%"}, {"frequency_cm-1": 75, "symmetry": "B2 (∥ c)", "relative_intensity": 7, "raman_active": true, "kinetic_energy": "Ca 62%, Se 21%"}, {"frequency_cm-1": 94, "symmetry": "E (⊥ c)", "relative_intensity": 0, "raman_active": true, "kinetic_energy": "Cu 65%, Se 28%"}, {"frequency_cm-1": 122, "symmetry": "B2 (∥ c)", "relative_intensity": 13, "raman_active": true, "kinetic_energy": "Cu 60%, Se 31%"}, {"frequency_cm-1": 145, "symmetry": "A1", "relative_intensity": null, "raman_active": true, "kinetic_energy": "Se 100%"}, {"frequency_cm-1": 154, "symmetry": "E (⊥ c)", "relative_intensity": 7, "raman_active": true, "kinetic_energy": "Cu 56%, Se 40%"}, {"frequency_cm-1": 160, "symmetry": "A2", "relative_intensity": null, "raman_active": false, "kinetic_energy": "Se 100%"}, {"frequency_cm-1": 172, "symmetry": "B1", "relative_intensity": null, "raman_active": true, "kinetic_energy": "Se 91%"}, {"frequency_cm-1": 185, "symmetry": "E (⊥ c)", "relative_intensity": 52, "raman_active": true, "kinetic_energy": "Se 62%, Cu 27%"}, {"frequency_cm-1": 203, "symmetry": "B2 (∥ c)", "relative_intensity": 16, "raman_active": true, "kinetic_energy": "Se 70%, Ca 25%"}, {"frequency_cm-1": 206, "symmetry": "E (⊥ c)", "relative_intensity": 41, "raman_active": true, "kinetic_energy": "Ca 64%, Se 31%"}, {"frequency_cm-1": 227, "symmetry": "A1", "relative_intensity": null, "raman_active": true, "kinetic_energy": "Se 100%"}, {"frequency_cm-1": 403, "symmetry": "E (⊥ c)", "relative_intensity": 100, "raman_active": true, "kinetic_energy": "Si 81%, Se 19%", "motion": "stretches Si–Se"}, {"frequency_cm-1": 411, "symmetry": "B2 (∥ c)", "relative_intensity": 84, "raman_active": true, "kinetic_energy": "Si 84%, Se 16%", "motion": "stretches Si–Se"}]}, "ground_state": {"method": "r²SCAN", "program": "dft", "energy_above_hull_meV_per_atom": 64, "magnetic_order": "none"}, "notes_on_the_results": {"notes": ["The second strongest line, at 411 cm⁻¹, is 84% as strong as the strongest, so a small error could make them change places.", "The Born charges, as means over directions and each element's atoms, are 2.55 for Ca, 0.86 for Cu, 2.71 for Si and −1.75 for Se. A line's dipole needn't follow from the mean Born charges, since their principal values run from 0.52 to 1.04 for Cu and from −2.33 to −1.35 for Se."]}, "run_times": {"this_property": ["r²SCAN DFPT Γ-point phonons, permittivity and Born charges with their ground state (8 atoms, 75 k-points, further k-points of its own for the field's response): 53 s on 16 vCPUs (Intel Xeon)."]}}